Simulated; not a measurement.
{"formula": "C11H15N3O6", "space_group": "P-1", "property": "orbital make-up of the electronic states", "method": {"name": "r²SCAN+rVV10, with Löwdin's projections of the states", "program": "our DFT code", "known_error": "In our tests on 61 crystals, our DFT code and VASP agreed within 0.05 eV on a centre and 1 point on a share nine times in ten, but another choice of orbitals often changes a share by 10 to 60% of itself, and typically moves a centre by 0.1 eV, or by 0.3 for an early metal's d and 0.7 for a metal's p."}, "notes": ["Our DFT code projects the states on free atoms' orbitals, made orthogonal by Löwdin's method, and our own script averages over energy, so counts and shares are approximate.", "A shell's centre is the mean energy of the middle 80% of its filled states, over all its element's atoms, and its marks are the means around their 10% and 90% points. Its count includes its share of the bonds, so a formally empty shell has one too.", "What a shell has below the lowest energy that is counted, as in the 2s bands of N, O and F, is left out, so its count can be short.", "Energies are from the valence-band top, and states are counted down to −12 eV. A shell may have gaps between its marks, so its centre is a mean and needn't be a level. Weight in a distant band can pull a mark far out, and the centre too.", "The shares of the highest filled and the lowest empty state are means over any states that are degenerate with them. Those within 0.3 eV can differ, since a flatter band nearby can outweigh that state.", "The rest of the states lies in shells that aren't named, such as most elements' outer s, or in no orbital, as between the atoms."], "caution": "The crystal's structure or ground state is in some doubt; see the notes after the results.", "structure": {"cell": {"a": 6.86, "b": 8.056, "c": 11.199, "alpha": 90.05, "beta": 85.92, "gamma": 80.09}, "sites": [["C", "2i", 0.0704, 0.29, 0.4232], ["C", "2i", 0.0789, 0.8077, 0.3911], ["C", "2i", 0.0772, 0.7792, 0.5134], ["C", "2i", 0.0709, 0.2402, 0.6705], ["C", "2i", 0.1782, 0.5974, 0.069], ["C", "2i", 0.2221, 0.3322, 0.4853], ["C", "2i", 0.2213, 0.3102, 0.6092], ["C", "2i", 0.3314, 0.6806, 0.0871], ["C", "2i", 0.3556, 0.3939, 0.8064], ["C", "2i", 0.3837, 0.3658, 0.6712], ["C", "2i", 0.3893, 0.4273, 0.1634], ["H", "2i", 0.0646, 0.31, 0.328], ["H", "2i", 0.0452, 0.641, 0.0241], ["H", "2i", 0.0707, 0.2197, 0.7658], ["H", "2i", 0.1082, 0.9539, 0.8773], ["H", "2i", 0.1432, 0.2396, 0.1233], ["H", "2i", 0.1977, 0.8609, 0.3456], ["H", "2i", 0.1921, 0.0444, 0.9808], ["H", "2i", 0.2384, 0.0708, 0.1804], ["H", "2i", 0.2339, 0.4999, 0.8251], ["H", "2i", 0.3389, 0.388, 0.4397], ["H", "2i", 0.3134, 0.2839, 0.8511], ["H", "2i", 0.3592, 0.8035, 0.0612], ["H", "2i", 0.4296, 0.9973, 0.7968], ["H", "2i", 0.4661, 0.319, 0.2078], ["H", "2i", 0.4807, 0.0268, 0.3344], ["O", "2i", 0.1332, 0.118, 0.1287], ["O", "2i", 0.2204, 0.0062, 0.897], ["O", "2i", 0.2631, 0.7577, 0.6776], ["O", "2i", 0.3434, 0.9158, 0.5327], ["O", "2i", 0.4521, 0.9918, 0.2556], ["O", "2i", 0.4689, 0.6037, 0.3848], ["N", "2i", 0.2156, 0.4387, 0.1172], ["N", "2i", 0.2391, 0.8203, 0.5786], ["N", "2i", 0.4657, 0.5701, 0.1464]], "relaxed_in": "r²SCAN+rVV10", "starting_structure": "a measured one from the Crystallography Open Database"}, "values": {"filled_shells": {"C 2p": {"electrons_per_atom": 2.7, "centre_eV": -5.16, "lower_mark_eV": -9.6, "upper_mark_eV": -1.1}, "H 1s": {"electrons_per_atom": 0.5, "centre_eV": -6.47, "lower_mark_eV": -9.4, "upper_mark_eV": -3.8}, "O 2p": {"electrons_per_atom": 4.7, "centre_eV": -4.01, "lower_mark_eV": -8.1, "upper_mark_eV": -1.6}, "N 2p": {"electrons_per_atom": 2.9, "centre_eV": -5.41, "lower_mark_eV": -9.6, "upper_mark_eV": -1.6}}, "shares_within_0.3_eV_of_the_valence_band_top_percent": {"C 2p": 90, "N 2p": 7, "O 2p": 3, "the rest": 1}, "shares_within_0.3_eV_of_the_conduction_band_bottom_percent": {"O 2p": 41, "C 2p": 34, "N 2p": 21, "H 1s": 1, "the rest": 2}, "shares_of_the_highest_filled_state_percent": {"C 2p": 90, "N 2p": 7, "O 2p": 2, "the rest": 1}, "shares_of_the_lowest_empty_state_percent": {"O 2p": 43, "C 2p": 31, "N 2p": 23, "H 1s": 1, "the rest": 3}}, "ground_state": {"method": "r²SCAN+rVV10", "program": "our DFT code", "energy_above_hull_meV_per_atom": 281, "magnetic_order": "none"}, "notes_on_the_results": {"notes": ["The remaining notes are on the crystal's structure and ground state.", "Its volume ends 10% smaller than in the measured structure from which it began. The calculation leaves out thermal and zero-point expansion.", "In our tests on crystals of molecules, so narrow a gap in r²SCAN+rVV10 was typically 25 to 40% narrower than HSE06's, which may itself be too narrow."]}, "run_times": {"this_property": ["Our DFT code, r²SCAN+rVV10 single point with density of states (70 atoms, 48 k-points, 315-point k-mesh for the density of states): 1.7 min on 16 vCPUs (AMD EPYC)."]}}